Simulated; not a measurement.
{"formula": "Sr2Pt5Ag5", "space_group": "Pmmm", "property": "optical response and colour of a metal", "method": {"name": "r²SCAN", "program": "dft", "known_error": "In our tests on 21 metals, its reflectance near 633 nm missed the measured one by 4 percentage points in the median, but by 19 to 28 in copper, TiN and AuAl₂, and in an earlier test by 38 in VN."}, "notes": ["The spectrum is that of independent particles, without local fields or spin–orbit coupling. The free electrons' damping isn't calculated, but taken as 0.1 eV. The transitions between bands are smeared by 0.1 eV, and their lifetimes, which would smooth peaks and dips, are left out.", "A reflectance is a flat surface's at normal incidence, and the colour is that of its mirror reflection in daylight. They and ε are means over polarisations. The film is free-standing and has that mean ε, and the sunlight is AM1.5G. The sphere is far smaller than the wavelength, and a value for a range is a mean over photon energy.", "r²SCAN puts the filled d bands of Ag too high, so any transitions from them begin too low, in a true metal by some tenths of an eV.", "The lowest plasmon is taken as the first energy at which ε₁ rises through zero with an ε₂ under 2, or under 5 if that zero is sharp."], "structure": {"cell": {"a": 4.513, "b": 5.514, "c": 9.555}, "sites": [["Sr", "1a", 0, 0, 0], ["Sr", "1g", 0, 0.5, 0.5], ["Pt", "1d", 0.5, 0, 0.5], ["Pt", "4v", 0.5, 0.2523, 0.2556], ["Ag", "1f", 0.5, 0.5, 0], ["Ag", "2q", 0, 0, 0.3326], ["Ag", "2r", 0, 0.5, 0.1716]], "relaxed_in": "r²SCAN", "starting_structure": "a calculated one from the Alexandria database"}, "values": {"unscreened_plasma_energy_of_free_electrons_eV": 4.3, "least_unscreened_plasma_energy_over_polarisations_eV": 3.9, "polarisation_of_plasmon_and_onset": "along a", "lowest_plasmon_eV": null, "interband_onset_eV": null, "reflectance_percent": {"450 nm": 54, "550 nm": 57, "633 nm": 60, "650 nm": 60}, "permittivity_at_633_nm": {"ε1": -3.5, "ε2": 23}, "interband_ε2": {"0.5 eV": 20, "0.75 eV": 15, "1 eV": 19, "1.25 eV": 24, "1.5 eV": 26, "2 eV": 22, "3 eV": 11, "5 eV": 3.9}, "plasmonic_quality_−ε1/ε2_at_633_nm": 0.15, "colour_CIELAB": {"L*": 81, "a*": 1, "b*": 3, "C*": 3}, "sunlight_absorbed_by_an_opaque_piece_percent": 42, "daylight_through_a_10_nm_film_percent": 24, "width_of_hyperbolic_range_eV": 0.0, "absorption_of_a_small_sphere_in_water_um2_per_um3": {"400 to 700 nm": 18, "700 to 1350 nm": 4.8}, "mean_interband_ε2_from_800_to_2500_nm": 20}, "ground_state": {"method": "r²SCAN", "program": "dft", "energy_above_hull_meV_per_atom": 75, "magnetic_order": "none"}, "notes_on_the_results": {"notes": ["The free electrons' plasma energy is 4.30 eV (4.5 along a, 4.5 along b and 3.9 along c). The plasmon is given for light polarised along a, where the crystal conducts best. That polarisation's ε₁ first rises through zero at 0.90 eV, but with an ε₂ of 13 that is too damped to count as a plasmon. That polarisation has no plasmon up to 24 eV.", "Up to 8 eV, the mean ε₂ of the transitions between bands has a local peak of 27 at 1.5 eV. For light polarised along a, the ε₂ of the transitions between bands is already over 1 at 0.3 eV, the lowest energy that is looked at, so no onset is given.", "At 633 nm, by axis, ε is −2.3 + 30i along a, −8.8 + 17i along b and 0.52 + 22i along c. Depending on the polarisation, it reflects 61% along a, 63% along b and 55% along c, a contrast of 8 points.", "The absorption of a small sphere of it in water has no strong, clear peak between 0.5 and 5 eV, but rises to 93 μm² per μm³ by 5 eV. The sphere's plasmon needs ε₁ near −3.5 and a small ε₂.", "From 5.33 eV to 6.77 eV, ε₁ is negative for one polarisation and positive for another, and that is the widest of several such stretches. But to count as hyperbolic it has to be larger in size than ε₂ in both, and no such range is 0.05 eV wide. Within that stretch it comes nearest at 5.88 eV, where ε is −0.77 + 3.6i along a, 0.77 + 3.6i along b and 0.29 + 3.9i along c."]}, "run_times": {"this_property": ["r²SCAN single point with independent-particle optics (12 atoms, 252 k-points, 126-point k-mesh for the optics, 208 bands, k·p interpolation between the k-points): 4.2 min on 4 vCPUs (Intel Xeon)."]}}